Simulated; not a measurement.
{"formula": "SbSeCl", "space_group": "Pnma", "property": "band gap", "method": {"name": "HSE06, without phonons or spin–orbit coupling, but for the values that name the coupling", "program": "dft", "known_error": "In our tests on 150 semiconductors to which it gave 1 to 4 eV, HSE06 missed the measured gap by 0.3 eV on average, and was up to about 1 eV too narrow in ionic ones."}, "notes": ["HSE06's band edges were sought on its k-mesh, at points where the ground state's bands lie at or near their edges, and where its own levels pointed to a narrower gap. So a place that symmetry doesn't fix is usually taken from those bands, and is only rough.", "The change that spin–orbit coupling makes to the gap is from HSE06 made self-consistent with it.", "In our tests on 16 gaps under 4 eV, HSE06 with the coupling was 0.2 eV narrower than measured on average, and it can be 1 eV narrower in an ionic crystal.", "Coordinates of k are in the reciprocal axes of the conventional cell."], "caution": "The crystal's structure or ground state is in some doubt; see the notes after the results.", "structure": {"cell": {"a": 8.383, "b": 4.036, "c": 9.299}, "sites": [["Sb", "4c", 0.1817, 0.25, 0.0802], ["Se", "4c", 0.0267, 0.25, 0.8338], ["Cl", "4c", 0.1537, 0.25, 0.4323]], "relaxed_in": "r²SCAN+rVV10", "starting_structure": "a calculated one from the Open Quantum Materials Database"}, "values": {"band_gap_eV": 2.14, "gap_type": "indirect", "valence_top_at": "Γ", "conduction_bottom_at": "near k = (0.43, 0, 0.39)", "least_direct_gap_eV": 2.21, "least_direct_gap_at": "near k = (0.39, 0, 0.36)", "band_gap_with_spin_orbit_eV": 2.04, "least_direct_gap_with_spin_orbit_eV": 2.09}, "ground_state": {"method": "r²SCAN+rVV10", "program": "dft", "energy_above_hull_meV_per_atom": 0, "band_gap_eV": 1.73, "band_gap_with_spin_orbit_eV": 1.64, "magnetic_order": "none"}, "notes_on_the_results": {"notes": ["The remaining notes are on the crystal's structure and ground state.", "The crystal's relaxation moved far from the starting structure."]}, "run_times": {"this_property": ["HSE06 single point with band energies, 2 runs (12 atoms, bands at 2 k-points): 16 s (32 k-points) and 17 s (12 k-points) on 16 vCPUs.", "HSE06+SOC single point with band energies (12 atoms, 12 k-points, bands at 2 k-points): 2.5 min on 16 vCPUs (Intel Xeon).", "Together these used 49 vCPU-minutes."]}}